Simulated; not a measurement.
{"formula": "RbAuH", "space_group": "Cmmm", "property": "electric field gradients and quadrupole couplings", "method": {"name": "r²SCAN+rVV10", "program": "dft", "known_error": "These runs use's own PAW data, which differ from the ground state's."}, "notes": ["The gradients are for atoms at rest. Vzz is the tensor's principal value of largest size. A coupling is the size of eQVzz/h, for the isotope's tabulated quadrupole moment Q (Stone, IAEA, INDC(NDS)-0833, 2021).", "Spin–orbit coupling is left out, which can move the gradients at and beside Au. In our tests it moved some heavy elements' by next to nothing, and Bi's in Bi₂Se₃ by over half.", "Our tests had no ²H."], "caution": "The crystal's structure or ground state is in some doubt; see the notes after the results.", "structure": {"cell": {"a": 8.377, "b": 8.582, "c": 3.934}, "sites": [["Rb", "4i", 0, 0.2074, 0], ["Au", "4h", 0.3434, 0, 0.5], ["H", "4h", 0.1429, 0, 0.5]], "relaxed_in": "r²SCAN+rVV10", "starting_structure": "a calculated one from the Alexandria database"}, "values": {"sites": {"Rb": {"Vzz_1e21_V_per_m2": 2.7, "asymmetry": 0.47, "isotope": "87Rb", "quadrupole_coupling_size_MHz": 8.71, "highest_NQR_line_MHz": 4.51}, "Au": {"Vzz_1e21_V_per_m2": -92.2, "asymmetry": 0.11, "Vzz_axis": "along a (towards a neighbouring H)", "isotope": "197Au", "quadrupole_coupling_size_MHz": 1220, "highest_NQR_line_MHz": 611}, "H": {"Vzz_1e21_V_per_m2": 0.91, "asymmetry": 0.02, "isotope": "2H", "quadrupole_coupling_size_MHz": 0.063, "highest_NQR_line_MHz": 0.048}}}, "ground_state": {"method": "r²SCAN+rVV10", "program": "dft", "energy_above_hull_meV_per_atom": 42, "magnetic_order": "none"}, "notes_on_the_results": {"notes": ["By Löwdin's projections in the DFT code, Au's d orbitals hold 9.79 electrons, and dxy + dx²−y² − (dxz + dyz)/2 − dz² is +0.17, with z along the axis of Vzz. These counts move charge from anions to cations, so they compare only between sites with like neighbours, and to about 0.03 electron. A positive imbalance makes Vzz more positive, but uneven p orbitals, which aren't counted, often outweigh it.", "The gradient at Au is less sure than the known error says. Those of linear gold(I) were 11 to 38% too small, and those of square-planar gold(III) up to 1.9 mm/s off, most of all where the measured one is near zero.", "The remaining notes are on the crystal's structure and ground state.", "The crystal's relaxation began in space group P2/m with 6 atoms in the primitive cell, and ended within 0.03 Å of the higher symmetry of space group Cmmm.", "In r²SCAN+rVV10, a gap as narrow as this crystal's is often half the real one, or less."]}, "run_times": {"this_property": ["r²SCAN+rVV10 single point with electric field gradients (6 atoms, 280 k-points): 22 s on 4 vCPUs (Intel Xeon).", "r²SCAN+rVV10 single point (6 atoms, 280 k-points): 19 s on 4 vCPUs (Intel Xeon).", "Together these used 2.7 vCPU-minutes."]}}